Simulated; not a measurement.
{"formula": "Li2SO4·H2O", "space_group": "P2_1", "property": "relaxed structure and ground state", "method": {"name": "optB88-vdW", "program": "VASP 6.6.1", "in_general": "The crystal is relaxed with density functional theory in VASP, a plane-wave PAW code, using optB88-vdW, a nonlocal van der Waals functional, with spin. DFT starts from a learned potential's guess (PET-MAD or PET-OMat) where that lies near the starting structure, and from the starting structure too where the guess goes far. A few collinear magnetic orders are tried wherever a moment survives, and the relaxation keeps the starting symmetry unless such an order lowers it. All this is at 0 K, for perfectly ordered crystals, without zero-point energy, spin–orbit coupling or a Hubbard U. VASP gives the energies, forces and stresses, and our own optimiser moves the atoms and the cell, with the stress corrected for the finite cutoff."}, "structure": {"cell": {"a": 5.455, "b": 4.825, "c": 8.148, "beta": 107.16}, "sites": [["Li", "2a", 0.0575, 0, 0.3955], ["Li", "2a", 0.1956, 0.5074, 0.0081], ["H", "2a", 0.4717, 0.9102, 0.3132], ["H", "2a", 0.4966, 0.652, 0.5471], ["S", "2a", 0.2115, 0.0088, 0.7924], ["O", "2a", 0.0567, 0.1194, 0.6215], ["O", "2a", 0.1097, 0.1274, 0.9294], ["O", "2a", 0.1831, 0.6998, 0.791], ["O", "2a", 0.4131, 0.978, 0.4089], ["O", "2a", 0.4843, 0.0888, 0.8243]], "relaxed_in": "optB88-vdW", "starting_structure": "a measured one from the Crystallography Open Database", "before_relaxation": {"space_group": "P2_1", "cell": {"a": 5.454, "b": 4.857, "c": 8.173, "beta": 107.37}, "sites": [["Li", "2a", 0.0609, 0, 0.3943], ["Li", "2a", 0.1967, 0.5103, 0.0062], ["H", "2a", 0.4673, 0.9042, 0.3082], ["H", "2a", 0.4955, 0.643, 0.5634], ["S", "2a", 0.2076, 0.0134, 0.7922], ["O", "2a", 0.0662, 0.1273, 0.6217], ["O", "2a", 0.1003, 0.1364, 0.9217], ["O", "2a", 0.169, 0.7148, 0.7896], ["O", "2a", 0.4127, 0.9854, 0.397], ["O", "2a", 0.478, 0.0844, 0.8297]]}}, "values": {"volume_Å3_per_atom": 10.25, "density_g_per_cm3": 2.07, "formation_energy_eV_per_atom": -1.732, "band_gap_eV": 5.77, "least_direct_gap_eV": 5.77, "magnetic_order": "none"}, "measured": ["Measured at an unlisted temperature: a = 5.454 Å, b = 4.857 Å, c = 8.173 Å and β = 107.37° (Smith et al., The Journal of Chemical Physics, 1968; COD 1008190). The relaxed volume is 0.8% smaller. In the measured cell, the relaxed fractional coordinates put every atom but H within 0.10 Å of its measured place, and every H within 0.16 Å. A measured place of H is often rough, above all where it was found with X-rays, which hardly see H and put it too near the atom that it is bonded to."], "notes_on_the_results": {"notes": ["Relaxed Li₂SO₄·H₂O: space group P2_1, 20 atoms in the primitive cell, 10.25 Å³ per atom, 2.07 g/cm³", "Neighbours: Li1 and Li2 have 4 O at 1.91 to 1.98 Å [LiO₄ tetrahedron, angles 102 to 121°]. H1 and H2 have 1 O at 0.98 to 0.99 Å, and face 1 O at 1.91 to 1.97 Å (O–H···O 147 to 157°). S has 4 O (1 at 1.48 and 3 at 1.50 Å). O1, O2 and O3 have 1 S at 1.50 Å and 2 Li at 1.93 to 1.98 Å. O4 has 2 H at 0.98 and 0.99 Å (109° apart) and 1 Li at 1.91 Å. O5 has 1 S at 1.48 Å and 1 Li at 1.91 Å. The shortest Li–Li distance is 3.12 Å.", "Formation energy: −1.732 eV per atom, from bcc Li (space group Im-3m), H₂ molecules, orthorhombic S₈ (space group Fddd) and O₂ molecules.", "Magnetism: no moments survive from a start with parallel spins.", "Band gap (optB88-vdW): 5.77 eV, direct, at Γ. The valence bands are as high at a point near k = (0, 0.38, 0), to within 0.01 eV. Here k is in the reciprocal axes of the conventional cell."]}, "run_times": {"this_calculation": ["VASP, optB88-vdW single point, 2 runs (20 atoms): 51 s (24 k-points, spin-polarised, light settings) and 63 s (90 k-points) on 32 vCPUs.", "The learned potential PET-OMat, finite-difference Hessian to precondition DFT's relaxation (20 atoms): 9 s on 4 vCPUs (AMD EPYC).", "VASP, optB88-vdW relaxation (20 atoms, 24 k-points, 4 steps): 1.8 min on 32 vCPUs (AMD EPYC).", "VASP, optB88-vdW single point with band energies (20 atoms, 48 k-points, bands at 128 k-points): 1.8 min on 32 vCPUs (AMD EPYC).", "Together these used 3.0 vCPU-hours."]}}